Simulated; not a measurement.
{"formula": "Sc2Ir5Sn", "space_group": "Pbam", "property": "electric field gradients and quadrupole couplings", "method": {"name": "r²SCAN", "program": "dft", "known_error": "These runs use's own PAW data, which differ from the ground state's."}, "notes": ["The gradients are for atoms at rest. Vzz is the tensor's principal value of largest size. A coupling is the size of eQVzz/h, for the isotope's tabulated quadrupole moment Q (Stone, IAEA, INDC(NDS)-0833, 2021). A site's number counts its element's sites in the structure's order.", "Spin–orbit coupling is left out, which can move the gradients at and beside Ir and Sn. In our tests it moved some heavy elements' by next to nothing, and Bi's in Bi₂Se₃ by over half."], "caution": "Some of these results are doubtful; see the notes after them.", "structure": {"cell": {"a": 5.548, "b": 11.105, "c": 4.094}, "sites": [["Sc", "4g", 0.2062, 0.1372, 0], ["Ir", "2b", 0, 0, 0.5], ["Ir", "4g", 0.2199, 0.3801, 0], ["Ir", "4h", 0.0376, 0.7564, 0.5], ["Sn", "2d", 0, 0.5, 0.5]], "relaxed_in": "r²SCAN", "starting_structure": "a guess, made by putting other elements into another crystal's structure, and relaxing or resizing it with learned potentials"}, "values": {"sites": {"Sc": {"Vzz_1e21_V_per_m2": -1.05, "asymmetry": 0.11, "isotope": "45Sc", "quadrupole_coupling_size_MHz": 5.58, "highest_NQR_line_MHz": 1.19}, "Ir1": {"Vzz_1e21_V_per_m2": 12.2, "asymmetry": 0.05, "Vzz_axis": "at 61° to its shortest bond (to Ir)", "isotope": "191Ir", "quadrupole_coupling_size_MHz": 241, "highest_NQR_line_MHz": 121}, "Ir2": {"Vzz_1e21_V_per_m2": 14.4, "asymmetry": 0.55, "Vzz_axis": "at 45° to its shortest bond (to Sc)", "isotope": "191Ir", "quadrupole_coupling_size_MHz": 284, "highest_NQR_line_MHz": 149}, "Ir3": {"Vzz_1e21_V_per_m2": 9.14, "asymmetry": 0.62, "Vzz_axis": "at 24° to its shortest bond (to Ir)", "isotope": "191Ir", "quadrupole_coupling_size_MHz": 180, "highest_NQR_line_MHz": 95.8}, "Sn": {"Vzz_1e21_V_per_m2": -6.59, "asymmetry": 0.23}}}, "ground_state": {"method": "r²SCAN", "program": "dft", "energy_above_hull_meV_per_atom": 0, "magnetic_order": "none"}, "notes_on_the_results": {"notes": ["By Löwdin's projections in the DFT code, Ir1's d orbitals hold 8.05 electrons, and dxy + dx²−y² − (dxz + dyz)/2 − dz² is −0.11, with z along the axis of Vzz; Ir2's d orbitals hold 8.08 electrons, and dxy + dx²−y² − (dxz + dyz)/2 − dz² is −0.04, with z along the axis of Vzz; Ir3's d orbitals hold 8.00 electrons, and dxy + dx²−y² − (dxz + dyz)/2 − dz² is −0.01, with z along the axis of Vzz. These counts move charge from anions to cations, so they compare only between sites with like neighbours, and to about 0.03 electron. A positive imbalance makes Vzz more positive, but uneven p orbitals, which aren't counted, often outweigh it.", "The gradient at Ir1, Ir2 and Ir3 is less sure than the known error says.", "At Sc and Sn, a coarser mesh of k-points may change the gradient by up to a quarter, or by 0.04 × 10²¹ V/m² where it is small."]}, "run_times": {"this_property": ["r²SCAN single point with electric field gradients (16 atoms, 704 k-points): 2.0 min on 4 vCPUs (Intel Xeon).", "r²SCAN single point with electric field gradients on a coarser k-mesh as a check (16 atoms, 378 k-points): 3.0 min on 4 vCPUs (Intel Xeon).", "r²SCAN single point (16 atoms, 378 k-points): 23 s on 16 vCPUs (AMD EPYC).", "Together these used 26 vCPU-minutes."]}}